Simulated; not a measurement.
{"formula": "CrIr5", "space_group": "Cmmm", "property": "relaxed structure and formation energy", "method": {"name": "r²SCAN", "program": "dft", "known_error": "On magnetic metals in our tests, it missed measured formation enthalpies by 0.08 eV per atom and volumes by 2% on average. Its competing phases and elements may have used one too. Put on one zero, their energies agreed within 0.13 meV per atom in nine of ten, but about one magnetic run in fifty ended in another state."}, "notes": ["A learned potential took the relaxation's first steps, and DFT finished it. No distortion of lower symmetry was looked for, except any that an order of spins or orbitals brings, so the crystal may be unstable against one.", "The values with spin–orbit coupling rest on a further run, with no atom moved and the spins started along c. All the others leave it out.", "The hull is built from a list of measured and predicted phases of these elements, in the same method. Most of those were relaxed by a learned potential and then loosely by DFT, which in a few left the potential's cell as it was.", "In our tests the cohesive energies of 22 transition metals missed by 0.4 eV per atom on average, and a compound carries its elements' errors in proportion.", "The states at the Fermi level are averaged over about 0.1 eV.", "A label such as Ir1 counts that element's sites, in the structure's order.", "The formation energy is relative to antiferromagnetic bcc Cr and fcc Ir.", "Our list of phases has no other structure of this formula, so none was compared.", "r²SCAN puts the magnetic metals Cr, Fe and Co too low in energy beside many of their compounds, so one that has been made can seem unstable, most of all where that element is among its competing phases. In our tests, the formation energies of CoSb, Co₂P, Zr₂Co, HfCo₂, FeGe, FeSi and Cr₃Si lay about 0.1 to 0.2 eV per atom above measured ones, but those of Pt's alloys with Cr or Fe (CrPt₃, FePt, FePt₃ and Fe₃Pt) lay about as far below.", "r²SCAN can give a metal moments that are too large, or that the real one lacks, and can choose the wrong order."], "values": {"formation_energy_eV_per_atom": -0.155, "energy_above_hull_meV_per_atom": 22, "cohesive_energy_eV_per_atom": 6.67, "band_gap_eV": 0.0, "states_at_fermi_level_per_eV_per_atom": 0.75, "unenhanced_sommerfeld_coefficient_mJ_per_K2_per_mol_of_atoms": 1.77, "density_g_per_cm3": 20.13, "volume_Å3_per_atom": 13.93, "magnetic_order": "ferromagnetic", "kind_of_order_is_decided_in_this_method": true, "net_moment_μB_per_formula_unit": 1.08, "formation_energy_with_spin_orbit_eV_per_atom": -0.16, "band_gap_with_spin_orbit_eV": 0.0, "states_at_fermi_level_with_spin_orbit_per_eV_per_atom": 0.74, "dimensions_of_bonding": 3, "is_polar": false, "nearest_neighbours_Å": {"Cr–Ir": 2.67, "Ir–Ir": 2.67}, "neighbours": {"Cr": "12 Ir (4 at 2.67, 4 at 2.69 and 4 at 2.70 Å) [cuboctahedron]", "Ir1": "8 Ir (4 at 2.67 and 4 at 2.69 Å) and 4 Cr at 2.70 Å [cuboctahedron]", "Ir2": "2 Cr at 2.67 Å and 10 Ir at 2.67 to 2.75 Å [cuboctahedron]", "Ir3": "10 Ir at 2.69 to 2.74 Å and 2 Cr at 2.69 Å [cuboctahedron]"}, "shortest_distances_of_other_pairs_Å": {"Cr–Cr": 3.82}, "lowest_mixture_of_other_formulas": [{"formula": "CrIr7", "space_group": "Fm-3m", "share_of_atoms": 0.667, "formation_energy_eV_per_atom": -0.14, "structure_is_from": "Alexandria"}, {"formula": "CrIr3", "space_group": "Pm-3m", "share_of_atoms": 0.333, "formation_energy_eV_per_atom": -0.249, "structure_is_from": "the Materials Project"}], "energy_above_that_mixture_meV_per_atom": 22}, "structure": {"cell": {"a": 3.816, "b": 11.463, "c": 3.821}, "sites": [["Cr", "2a", 0, 0, 0], ["Ir", "2c", 0.5, 0, 0.5], ["Ir", "4i", 0, 0.3367, 0], ["Ir", "4j", 0, 0.1656, 0.5]], "relaxed_in": "r²SCAN", "before_relaxation": {"source": "a calculated one from the Alexandria database", "space_group": "Cmmm", "cell": {"a": 3.833, "b": 11.47, "c": 3.843}, "sites": [["Cr", "2a", 0, 0, 0], ["Ir", "2c", 0.5, 0, 0.5], ["Ir", "4i", 0, 0.3392, 0], ["Ir", "4j", 0, 0.1637, 0.5]]}}, "notes_on_the_results": {"notes": ["The relaxed crystal is itself among the listed phases, one from Alexandria."]}, "run_times": {"relaxation_and_ground_state": ["The learned potential PET-OMat, first guess at the structure, which DFT may not use (6 atoms): 8 s on 4 vCPUs (AMD EPYC).", "r²SCAN single point, 8 runs (6 atoms): from 7 s (540 k-points, light settings) to 26 s (972 k-points, spin-polarised) on 4 vCPUs (AMD EPYC), summing to 1.8 min.", "r²SCAN single point, 9 runs (spin-polarised): from 10 s (12 atoms, 300 k-points, light settings) to 30 s (24 atoms, 140 k-points, light settings) on 16 vCPUs (AMD EPYC), summing to 2.4 min.", "r²SCAN relaxation, 6 runs (spin-polarised): from 9 s (12 atoms, 240 k-points, 4 steps) to 34 s (24 atoms, 128 k-points, 4 steps) on 16 vCPUs (AMD EPYC), summing to 99 s.", "r²SCAN single point with band energies (6 atoms, 1,280 k-points, bands at 375 k-points, spin-polarised): 18 s on 16 vCPUs (AMD EPYC).", "r²SCAN single point with density of states (6 atoms, 288 k-points, 2,304-point k-mesh for the density of states, spin-polarised): 15 s on 16 vCPUs (AMD EPYC).", "r²SCAN+SOC single point with density of states (6 atoms, 288 k-points, 2,304-point k-mesh for the density of states): 64 s on 16 vCPUs (AMD EPYC).", "Together these used 98 vCPU-minutes."]}}